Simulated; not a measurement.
{"formula": "Mg2Al2S5", "space_group": "P-3m1", "property": "point defect", "of": {"defect": "Tm on Mg's site"}, "method": {"name": "HSE06 supercell at one k-point, with the atoms held where r²SCAN+rVV10 left them after a search in PBEsol, and corrected for its size, with the 4f electrons of Tm held in the core, as many as Tm³⁺ has", "program": "VASP 6.6.1, with our DFT code for the band gap and the permittivities, and pydefect 0.10.1 for the correction", "known_error": "This sort of defect wasn't checked systematically, but donors' levels deeper than 0.1 eV were 0.3 eV from measured ones on average, and anion vacancies' 0.5 eV; any level at which the 4f shell of Tm gains or loses an electron is missing, and so is any charge that needs one."}, "notes": ["Charges from +1 to −1 were calculated, in a supercell of 63 atoms whose images lie 9.7 Å apart. There, at one mean-value k-point, away from Γ, VASP relaxed eleven defect structures with PBEsol, and then, with r²SCAN+rVV10, the best at each charge that the defect held. A relaxation stops, often at its first step in the second functional, once it is predicted to gain under 4 meV more in the first or 8 meV in the second, and that gain is counted. One that runs out of steps may have up to 50 meV left. The size correction (after Kumagai and Oba) uses a static permittivity of 6.6 to 9.6 by axis.", "This Tm has its usual valence at a charge of +1, so at −1 the last electrons may be trapped on the host's atoms beside it. Only the nearest neighbours are listed, so longer bonds may be left out.", "The remaining notes are on the crystal's structure and ground state.", "The gap in r²SCAN+rVV10 is typically 20 to 30% too narrow, by our tests."], "caution": "Some of these results are doubtful; see the notes after them.", "structure": {"cell": {"a": 3.683, "c": 15.205}, "sites": [["Mg", "2d", "1/3", "2/3", 0.0992], ["Al", "2d", "1/3", "2/3", 0.6692], ["S", "1a", 0, 0, 0], ["S", "2d", "1/3", "2/3", 0.3934], ["S", "2d", "1/3", "2/3", 0.811]], "relaxed_in": "r²SCAN+rVV10", "starting_structure": "a calculated one, made by putting other elements into a structure from the Materials Project or the Crystallography Open Database and relaxing it with the learned potential PET-OMat"}, "values": {"host_band_gap_eV": 2.94, "stable_charges": null, "transition_levels": [{"charges": "+1/-1", "above_valence_band_eV": null, "below_conduction_band_eV": null}]}, "ground_state": {"method": "r²SCAN+rVV10", "program": "our DFT code", "energy_above_hull_meV_per_atom": 29, "magnetic_order": "none"}, "notes_on_the_results": {"notes": ["VASP then ran HSE06 on two of the defect's structures and on the perfect cell, with the atoms held. Those are the states that were stable in r²SCAN or might become so, and the hybrid hasn't tested any other charge. The valence-band top is the perfect cell's highest level, moved by r²SCAN's step from its k-point to the true top, and the gap of 2.9 eV is HSE06's by our DFT code.", "As the Fermi level rises through the gap, the defect's charge seems to go from +1 to −1. (+1/−1) isn't settled: at a charge of 0, the search for a trapped electron found only one that has at most a quarter of its orbital on any one atom, and whose depth this method can't give. Such a carrier can still be a small polaron that one atom shares with its neighbours. By r²SCAN or r²SCAN+rVV10, with the self-interaction taken out, most that we examined had over two thirds of their orbital on seven atoms. Whatever that state's energy, the charges +1 and −1 cross 2.59 eV above the valence-band top and 0.35 eV below the conduction-band bottom, so the donor level is at least that deep. The charge of −1 may not be stable at all, since the state at a charge of 0 may lie lower.", "Counting from the valence-band top, the study from r²SCAN+rVV10's energies, in the same gap, has (+1/−1) unsettled at 2.60 eV. Not all of that study's levels are settled.", "At a charge of +1, it has 6 S at 2.64 Å, where Mg had 6 S at 2.53 to 2.61 Å. At a charge of −1, it has 6 S at 2.59 to 2.69 Å, where Mg had 6 S at 2.53 to 2.61 Å.", "The 4f electrons of Tm are held in the core, so any band edge, level or trapping that they would bring is left out. At a charge of −1 the extra electrons spread widely from each of the search's usual starting structures that settled in PBEsol, whose conduction band lies too low. So four distorted starting structures were relaxed again at a k-point where that band lies 0.18 eV higher. The lowest structure that kept those electrons localised was relaxed in r²SCAN+rVV10 at the usual k-point, and kept them there too.", "HSE06 often makes so wide a gap too narrow, by a few tenths of an eV or, in the widest, by over 2 eV, so levels may lie further from one edge or both than is given, and one just inside the true gap may be missed."]}, "run_times": {"this_property": ["Our DFT code, r²SCAN single point, 2 runs (9 atoms): 6 s (300 k-points) and 8 s (72 k-points) on 4 vCPUs (AMD EPYC).", "Our DFT code, r²SCAN single point with band energies, 2 runs (9 atoms, 72 k-points): 7 s (bands at 26 k-points) and 11 s (bands at 74 k-points) on 4 vCPUs (AMD EPYC).", "Our DFT code, HSE06 single point with band energies (9 atoms, 72 k-points, bands at 1 k-point): 22 s on 16 vCPUs (AMD EPYC).", "Our DFT code, r²SCAN single point with band energies (9 atoms, 144 k-points, bands at 4 k-points): 6 s on 4 vCPUs (Intel Xeon 6975P-C).", "Our DFT code, r²SCAN DFPT Γ-point phonons, permittivity and Born charges with their ground state (9 atoms, 144 k-points, further k-points of its own for the field's response): 74 s on 4 vCPUs (Intel Xeon 6975P-C).", "pydefect, finite-size charge corrections, 16 runs: 2 to 4 s each on 4 vCPUs, summing to 36 s.", "Its runs, timed or not, include those on the perfect crystal, and the semilocal search for the defect's structures."]}}